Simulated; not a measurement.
{"material": "amorphous SiO₂/largely crystalline HfO₂ with an oxide layer of 75% Ta and 25% P", "family": "dipole layers between amorphous silica and largely crystalline hafnia", "design": {"dopant": "Ta", "codopant": "P", "share": 25}, "added_cations_1e14_per_cm2": {"P": 1.81, "Ta": 5.44}, "method": "Learned potentials made this structure. NEP89 quenched the two films, and PET-MAD relaxed them, and then, with every mass set to 25 u, melted the middle of the stack at 5000 K, held it at 3200 K for 4.5 ps, cooled it to 1400 K in 9 ps and then to 100 K, and relaxed it. r²SCAN at 500 eV (PAW, Γ point, dipole correction) then relaxed it for up to 12 steps, towards 0.12 eV/Å. Atoms tagged 0 stayed where the potentials put them, and those tagged 2 moved as one body. The undoped stacks' and crystalline oxides' values were calculated beforehand in the DFT code, with the same PAW files. A threshold shift is the vacuum step of a blank, which is the same stack with a layer of HfO₂, less this stack's. In trials with P alone, no chain of bonds joined the silica to the hafnia in 3 of 16 cells. The shift of such a cell is that of two separate faces with the oxide between them, and not of a bonded gate stack.", "check_against_measurements": "This method missed its check: for six elements, differences between mean shifts were 0.32 V off, where 0.25 was allowed and predicting no change gives 0.44. That supports a large change's direction, and not its size. The other quantities are unchecked.", "limits": "There is no silicon channel, gate metal or fixed charge, and the layer was put at the interface by hand. The potentials have no explicit long-range electrostatics. PET-MAD's energies favour large dipoles more than r²SCAN's do, so it probably exaggerates differences between layers. The slab's free faces can set its gap. The melt's height is fixed by an assumed volume for each oxide, which the added thickness mostly repeats.", "note": "This is one small glass. Its step scatters from glass to glass by 0.6 to 1.2 V, depending on the layer, so only the mean of many is a prediction. A state's shares are as the DFT code divides it among the atoms, and another division would give other shares.", "zero_of_the_shifts": "The blank only adds HfO₂ to HfO₂, which should shift nothing, yet its vacuum step lies 0.26 ± 0.05 V from that of the stack with no layer, for an unknown cause. So the zero of these shifts is unsure by about that much, and those from the blank were mostly more negative than the measured ones. This layer's mean shift is negative from the blank and positive from the stack with no layer, so the calculation doesn't show which way it moves a threshold.", "threshold_shift_of_all_cells_V": {"mean": -0.209, "standard_error": 0.077, "cells": 125, "mean_from_the_stack_with_no_layer": 0.042}, "r2SCAN": {"vacuum_step_hafnia_less_silica_eV": -0.827, "slab_gap_eV": 3.648, "highest_filled_state_shares": {"O": 0.93, "Si": 0.0, "Hf": 0.07, "Ta": 0.0, "P": 0.0}, "lowest_empty_state_shares": {"O": 0.34, "Si": 0.01, "Hf": 0.03, "Ta": 0.62, "P": 0.0}, "threshold_shift_V": -1.027, "largest_force_left_eV_per_angstrom": 0.092, "dopants": {"P": {"effective_coordination_number": 3.95, "oxygen_bond_angstrom": 1.538, "share_of_its_oxygens_on_Si": 0.0, "share_of_its_oxygens_on_Hf": 0.75}, "Ta": {"effective_coordination_number": 5.06, "oxygen_bond_angstrom": 1.943, "share_of_its_oxygens_on_Si": 0.36, "share_of_its_oxygens_on_Hf": 0.44}}, "Si_O_Si_bridges": 43, "oxygens_on_one_Si": 10, "O_O_bonds": 0}, "structure_from_the_learned_potentials": {"cell_angstrom": [10.5, 10.5, 30.0], "elements": "O O O O O O O O O O Si O O Si O Si O Si Si Si O O Si O Si Si O O O O O O O O O Si Si Si Si O O O O Si Si Si Si O O O O O O Si O Si Si Si O Si Si O O O Si O O O O O O O Hf O O Hf O O O Hf Hf O Hf O Hf Hf Hf Hf O Hf O O Hf O O O Hf Hf Hf O O O O O O O O O O O O Hf Hf O Hf Hf O O O Hf O O Hf O O O O O Hf O O O O O O Hf O O Hf O O O O Hf O O Ta O O O O O P Ta O Ta O O O O O O O Ta O O O O Ta Ta P O", "tags": "0000001010011001100101110011100000010111111100110101001010111010101111111112112222111122112121221122222111122212112212111111212121221221221122221111111111111111111111111111", "positions_angstrom": [[5.554, 1.892, 6.229], [6.562, 4.452, 5.721], [10.26, 9.547, 7.666], [0.335, 1.472, 8.785], [4.855, 10.169, 7.594], [3.696, 0.195, 5.253], [8.301, 4.77, 11.678], [0.95, 10.071, 5.34], [1.728, 9.926, 12.447], [6.982, 8.707, 7.694], [5.445, 3.518, 6.523], [1.843, 10.41, 17.226], [4.634, 0.859, 11.501], [2.313, 3.588, 6.157], [0.058, 5.784, 7.932], [3.467, 7.342, 9.62], [1.898, 7.158, 14.11], [0.138, 5.9, 6.318], [1.889, 1.726, 8.389], [7.087, 8.149, 13.169], [4.656, 7.613, 8.499], [1.993, 6.907, 9.035], [9.954, 4.458, 14.121], [8.137, 3.738, 9.314], [2.177, 0.62, 5.713], [10.296, 10.442, 8.995], [6.119, 5.084, 12.976], [2.232, 2.025, 12.006], [10.344, 5.079, 10.262], [8.821, 9.131, 5.636], [3.919, 3.954, 6.065], [5.776, 3.847, 8.113], [0.394, 7.495, 5.968], [2.238, 0.575, 7.321], [6.264, 9.827, 5.453], [5.955, 10.404, 11.369], [7.304, 8.705, 6.081], [3.548, 1.964, 11.044], [1.012, 5.578, 9.228], [9.641, 4.369, 18.448], [8.948, 0.174, 9.852], [6.324, 5.458, 10.198], [3.156, 8.683, 10.502], [3.155, 4.821, 11.01], [7.601, 5.665, 6.163], [6.919, 4.729, 8.917], [8.8, 1.067, 11.219], [6.141, 9.378, 12.648], [7.612, 5.646, 7.786], [3.957, 6.175, 10.626], [9.173, 5.46, 5.717], [9.691, 0.583, 12.503], [2.057, 3.175, 7.704], [10.387, 9.056, 6.124], [0.786, 9.651, 10.017], [5.102, 0.3, 6.109], [6.936, 5.611, 11.691], [5.566, 8.991, 8.459], [2.151, 4.529, 9.765], [1.676, 8.945, 11.152], [9.145, 4.032, 10.54], [7.103, 7.134, 5.626], [7.238, 7.187, 11.884], [1.957, 2.213, 5.29], [1.301, 6.408, 12.815], [1.336, 4.87, 5.807], [5.878, 9.561, 9.968], [10.379, 5.72, 13.195], [4.094, 3.502, 11.135], [1.083, 7.501, 11.63], [2.962, 1.586, 9.586], [7.208, 0.956, 11.476], [1.456, 3.324, 18.977], [5.524, 4.351, 15.668], [8.302, 6.979, 21.106], [1.303, 7.218, 23.215], [3.096, 4.552, 19.082], [6.521, 4.078, 19.088], [8.302, 5.853, 24.691], [10.053, 4.553, 24.32], [4.805, 1.969, 23.218], [4.805, 5.85, 24.687], [10.043, 5.608, 20.661], [3.716, 2.748, 15.0], [8.203, 2.934, 19.217], [6.55, 5.566, 20.61], [6.551, 9.802, 24.317], [6.556, 4.557, 24.318], [4.899, 9.654, 20.906], [9.912, 0.248, 20.595], [6.551, 8.329, 22.925], [1.1, 5.985, 17.614], [1.302, 1.967, 23.219], [1.356, 6.806, 21.079], [1.302, 8.658, 24.74], [8.301, 0.6, 24.694], [6.468, 0.211, 20.607], [1.737, 3.241, 15.374], [10.051, 9.804, 24.318], [3.054, 3.079, 22.933], [10.053, 3.079, 22.932], [8.3, 8.659, 24.737], [4.806, 3.41, 24.744], [8.245, 1.664, 20.897], [8.231, 9.51, 20.849], [4.747, 6.894, 21.058], [0.987, 4.204, 20.677], [4.799, 0.6, 24.69], [10.053, 8.329, 22.928], [3.053, 8.33, 22.928], [8.428, 1.522, 17.596], [8.302, 7.217, 23.212], [3.138, 5.815, 20.694], [8.501, 7.817, 17.297], [4.802, 7.218, 23.213], [3.054, 4.553, 24.32], [1.294, 10.408, 20.964], [1.304, 5.849, 24.688], [6.768, 6.936, 19.149], [4.691, 3.067, 19.486], [9.699, 6.884, 19.083], [2.814, 1.927, 19.523], [10.396, 0.733, 17.508], [2.654, 5.1, 15.677], [8.304, 3.41, 24.744], [8.013, 5.544, 16.315], [10.05, 5.801, 22.732], [6.634, 7.187, 14.462], [8.303, 1.967, 23.219], [4.819, 1.698, 21.089], [1.302, 3.407, 24.747], [3.045, 0.552, 22.733], [6.207, 1.571, 19.006], [3.053, 5.802, 22.733], [10.048, 0.551, 22.734], [3.222, 0.174, 20.596], [4.802, 8.658, 24.741], [6.55, 0.552, 22.733], [6.448, 0.441, 17.247], [9.819, 9.783, 18.803], [1.3, 0.599, 24.692], [6.554, 5.802, 22.73], [6.556, 3.08, 22.93], [3.051, 9.805, 24.318], [2.914, 8.174, 16.748], [10.415, 1.848, 19.368], [0.984, 1.078, 13.024], [1.555, 1.203, 14.724], [9.96, 10.2, 15.816], [4.792, 4.423, 20.955], [0.363, 3.144, 13.729], [5.959, 1.905, 15.852], [3.081, 9.574, 17.529], [8.139, 8.17, 19.343], [6.906, 9.612, 18.754], [8.853, 8.78, 15.619], [1.046, 2.557, 17.083], [4.421, 10.214, 17.101], [4.315, 2.975, 17.396], [3.105, 9.284, 19.025], [0.026, 4.694, 15.634], [8.376, 4.413, 20.759], [8.356, 4.233, 14.156], [1.848, 6.739, 16.008], [9.498, 2.542, 11.055], [8.546, 8.616, 13.728], [7.29, 9.732, 15.923], [2.304, 5.196, 12.348], [9.648, 6.015, 17.298], [6.894, 5.285, 14.791], [4.855, 2.945, 15.987], [10.402, 7.313, 15.85]]}, "structure_after_r2SCAN": {"cell_angstrom": [10.5, 10.5, 30.0], "elements": "O O O O O O O O O O Si O O Si O Si O Si Si Si O O Si O Si Si O O O O O O O O O Si Si Si Si O O O O Si Si Si Si O O O O O O Si O Si Si Si O Si Si O O O Si O O O O O O O Hf O O Hf O O O Hf Hf O Hf O Hf Hf Hf Hf O Hf O O Hf O O O Hf Hf Hf O O O O O O O O O O O O Hf Hf O Hf Hf O O O Hf O O Hf O O O O O Hf O O O O O O Hf O O Hf O O O O Hf O O Ta O O O O O P Ta O Ta O O O O O O O Ta O O O O Ta Ta P O", "tags": "0000001010011001100101110011100000010111111100110101001010111010101111111112112222111122112121221122222111122212112212111111212121221221221122221111111111111111111111111111", "positions_angstrom": [[5.554, 1.892, 6.229], [6.562, 4.452, 5.721], [10.26, 9.547, 7.666], [0.335, 1.472, 8.785], [4.855, 10.169, 7.594], [3.696, 0.195, 5.253], [8.243, 4.751, 11.683], [0.95, 10.071, 5.34], [1.672, 9.922, 12.475], [6.982, 8.707, 7.694], [5.445, 3.518, 6.523], [1.546, 10.416, 17.318], [4.578, 0.875, 11.509], [2.313, 3.588, 6.157], [0.058, 5.784, 7.932], [3.455, 7.341, 9.63], [1.711, 7.136, 14.208], [0.138, 5.9, 6.318], [1.889, 1.726, 8.389], [6.965, 8.156, 13.178], [4.656, 7.613, 8.499], [1.983, 6.899, 9.041], [9.785, 4.482, 14.138], [8.118, 3.723, 9.318], [2.177, 0.62, 5.713], [10.296, 10.442, 8.995], [6.013, 5.11, 12.927], [2.157, 2.015, 12.052], [10.288, 5.094, 10.262], [8.821, 9.131, 5.636], [3.919, 3.954, 6.065], [5.776, 3.847, 8.113], [0.394, 7.495, 5.968], [2.238, 0.575, 7.321], [6.264, 9.827, 5.453], [5.89, 10.416, 11.361], [7.304, 8.705, 6.081], [3.473, 1.975, 11.09], [0.982, 5.587, 9.249], [9.286, 4.364, 18.467], [8.93, 0.18, 9.826], [6.318, 5.486, 10.176], [3.122, 8.666, 10.532], [3.094, 4.838, 11.059], [7.601, 5.665, 6.163], [6.919, 4.729, 8.917], [8.75, 1.054, 11.199], [6.031, 9.374, 12.623], [7.612, 5.646, 7.786], [3.926, 6.165, 10.638], [9.173, 5.46, 5.717], [9.612, 0.54, 12.486], [2.057, 3.175, 7.704], [10.387, 9.056, 6.124], [0.767, 9.643, 10.026], [5.102, 0.3, 6.109], [6.895, 5.624, 11.684], [5.566, 8.991, 8.459], [2.097, 4.529, 9.811], [1.64, 8.94, 11.181], [9.112, 4.026, 10.555], [7.103, 7.134, 5.626], [7.222, 7.194, 11.906], [1.957, 2.213, 5.29], [1.195, 6.413, 12.863], [1.336, 4.87, 5.807], [5.846, 9.57, 9.962], [10.264, 5.713, 13.193], [4.018, 3.51, 11.2], [1.027, 7.505, 11.664], [2.926, 1.602, 9.613], [7.158, 0.949, 11.447], [1.15, 3.325, 19.071], [5.309, 4.331, 15.631], [7.99, 6.982, 21.229], [0.983, 7.207, 23.346], [2.779, 4.549, 19.207], [6.212, 4.101, 19.209], [7.983, 5.842, 24.822], [9.733, 4.542, 24.451], [4.485, 1.958, 23.349], [4.485, 5.839, 24.818], [9.739, 5.62, 20.81], [3.458, 2.751, 15.086], [7.884, 2.943, 19.318], [6.234, 5.575, 20.727], [6.231, 9.791, 24.448], [6.236, 4.546, 24.449], [4.592, 9.665, 21.02], [9.582, 0.287, 20.716], [6.232, 8.318, 23.056], [0.797, 5.995, 17.715], [0.982, 1.956, 23.35], [1.037, 6.8, 21.212], [0.982, 8.647, 24.871], [7.981, 0.589, 24.826], [6.159, 0.215, 20.728], [1.485, 3.234, 15.472], [9.731, 9.793, 24.449], [2.734, 3.068, 23.065], [9.733, 3.068, 23.063], [7.98, 8.648, 24.868], [4.486, 3.398, 24.876], [7.925, 1.673, 21.015], [7.929, 9.506, 20.978], [4.43, 6.891, 21.182], [0.65, 4.196, 20.764], [4.48, 0.589, 24.821], [9.733, 8.318, 23.059], [2.733, 8.32, 23.059], [8.114, 1.501, 17.708], [7.982, 7.206, 23.344], [2.828, 5.81, 20.824], [8.255, 7.842, 17.423], [4.482, 7.207, 23.344], [2.734, 4.542, 24.451], [0.978, 10.582, 21.099], [0.984, 5.838, 24.819], [6.454, 6.953, 19.266], [4.387, 3.086, 19.579], [9.392, 6.868, 19.21], [2.521, 1.934, 19.583], [10.106, 0.736, 17.633], [2.395, 5.093, 15.829], [7.984, 3.399, 24.876], [7.781, 5.618, 16.303], [9.73, 5.79, 22.864], [6.446, 7.2, 14.438], [7.983, 1.956, 23.351], [4.498, 1.707, 21.198], [0.982, 3.396, 24.879], [2.725, 0.54, 22.864], [5.896, 1.584, 19.111], [2.733, 5.791, 22.865], [9.729, 0.54, 22.866], [2.919, 0.213, 20.719], [4.482, 8.647, 24.872], [6.23, 0.541, 22.865], [6.179, 0.432, 17.359], [9.55, 9.803, 18.938], [0.98, 0.588, 24.823], [6.235, 5.791, 22.861], [6.236, 3.069, 23.062], [2.731, 9.794, 24.449], [2.626, 8.179, 16.894], [10.08, 1.887, 19.469], [0.884, 1.064, 13.049], [1.34, 1.184, 14.777], [9.663, 10.225, 15.94], [4.483, 4.423, 21.066], [0.191, 3.153, 13.772], [5.675, 1.892, 15.967], [2.779, 9.584, 17.659], [7.833, 8.168, 19.47], [6.624, 9.626, 18.875], [8.586, 8.791, 15.717], [0.759, 2.556, 17.168], [4.124, 10.22, 17.262], [4.081, 3.098, 17.467], [2.75, 9.317, 19.161], [-0.183, 4.72, 15.663], [8.077, 4.418, 20.85], [8.183, 4.287, 14.165], [1.576, 6.738, 16.108], [9.464, 2.531, 11.066], [8.373, 8.667, 13.809], [7.003, 9.712, 16.026], [2.239, 5.238, 12.389], [9.362, 6.036, 17.406], [6.685, 5.295, 14.784], [4.608, 2.974, 16.057], [10.14, 7.328, 15.93]]}, "run_times": ["melt and quench of 2 cells with the learned potential PET-MAD, 64 runs (172 atoms): 3,131 to 8,071 s each on 4 vCPUs (AMD EPYC).", "r²SCAN relaxation, 128 runs (172 atoms): 114 to 1,486 s each on 16 vCPUs (AMD EPYC, Intel Xeon).", "HSE06 single point, 4 runs (172 atoms): 612 to 1,026 s each on 16 vCPUs (AMD EPYC, Intel Xeon)."]}